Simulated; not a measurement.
{"subject": "A step of wet etching: the Mo–O bond of MoO₂(OH)–OMoO₂OH, attacked in water by water, with 4 further water molecules", "context": "The cluster is a free molecule that stands for one site of MoO₃, as on the metal in an oxidising bath, with no lattice to hold it. A metal starts with at most four neighbours here, fewer than it has in many solids, and so may react far more easily than its film. Its levels include its uptake of water, which is taken to be fast, so they aren't like for like with a nonmetal's. It can take up only the case's own few waters, which it shares with any second metal, so it may still have too few. The etchant is met in rinses and every aqueous bath. Clusters and etchants are crossed systematically, so this needn't be a workable etch, and one step's rate isn't a film's etch rate.", "cluster_smiles": "[O]=[Mo](=[O])([OH])[O:2][Mo:1](=[O])(=[O])[OH]", "etchant_smiles": "[OH2:3]", "numbered_atoms": "1 is the centre, 2 leaves it, and 3 or an atom like it attacks. Protons on N, O, S and halogens are free to move, so the names are of the starting forms.", "total_charge": 0, "method": {"search": "A learned potential (OrbMol-v2), with a correction for the solvent that we fitted to DFT, searched at random for the complexes, intermediates and saddles, with protons passing directly or by way of the other molecules. It kept only paths on which the named etchant breaks the named bond, though a water may bind the centre too, and which leave the cluster's other bonds whole. So an attack by another of the molecules, on another bond or on a capping group may be faster. It also left out structures with a further bridge to a metal, which can be much lower. Most of that search ran on a quicker network that we taught to copy the potential, which then refined the lowest. A second search tried more of the waters on each metal, and other ways of sharing them and their protons, at the minima and saddles of the likelier paths, and a third did so again at those that then seemed to decide the barrier. DFT converged those that seemed clearly lower, and ωB97M-V chose among them. B3LYP-D4 binds each of a metal's ligands about 10 kJ/mol more weakly than ωB97M-V. That, and its liking for H₃O⁺, were then allowed for in choosing those forms, the paths and the side wells. All structures are closed shells, so no path by way of radicals, or of the solid's own electrons and holes, was searched.", "structures_and_vibrations": "B3LYP-D4 in PySCF, in a C-PCM continuum of water with SMD's radii (but at least 2 Å for metals), then converged the lowest candidates, followed each saddle downhill to both its ends by relaxations in short steps, and gave the vibrations, by differences of its forces. Its basis is def2-SVP on H to F, and def2-TZVP on heavier atoms without the main groups' f functions, with diffuse functions on N, chalcogens and halogens. Every structure, vibration and energy here is from DFT or beyond. ", "energies": "Final energies are single points by PySCF, in the def2-TZVPD basis with density fitting, in SMD's continuum of water at 25 °C, with SMD18's radii for Br and I and at least 2 Å for each metal. Elements past Kr have def2's scalar-relativistic core potentials, and there is no other relativity, no spin–orbit coupling and no counterpoise correction. The second continuum is C-PCM, with 1.2 times the van der Waals radii (1.32 Å for H, and at least 2.4 Å for metals) and no surface tensions. The values in a vacuum are on the same structures. There most ions with two or more negative charges don't bind their last electrons, which only the basis holds in. CCSD(T) is a composite estimate of its basis limit in a vacuum, with ωB97M-V's solvation energy added: Hartree–Fock in quadruple zeta, MP2's correlation extrapolated from triple and quadruple zeta (both by PySCF), and Psi4's DLPNO-CCSD(T) less its local MP2 in triple zeta, with its normal cut-offs, but for a tight one on pairs and looser ones on triples. The bases are jun-cc-pV(n+d)Z for H, B to F and Al to Cl, cc-pwCVnZ for the d block, and aug-cc-pwCVnZ less its highest diffuse shell for the heavier p block, with core potentials from Cu on. The d block's outer cores and the heavier p block's d shells are correlated, and other cores are frozen. On 14 small reactions of ours, the local approximation was 0.014 eV (0.6% of their mean size) from canonical CCSD(T) on average, and at most 0.04 eV (3%), and bound every complex a little too weakly.", "charges_and_bond_orders": "Charges, Wiberg's bond orders (both in intrinsic atomic orbitals) and frontier levels are ωB97M-V's in SMD. Atoms are numbered by their lines in that point's own structure, and angles are in degrees.", "free_energies": "A free energy adds to each method's energy the zero-point and thermal terms of a rigid rotor and harmonic oscillator, with Grimme's free-rotor entropy for soft modes, at 1 mol/L. Each state is the lowest arrangement that was found for it, with no symmetry number or entropy of conformers, so values are for one bond. Changes of conformer and of hydrogen bonds, the moves of protons away from an intermediate's centre or within the reactants' and products' complexes, and a metal's uptake of water are all taken to be fast.", "barriers_and_rates": "The barrier is the largest rise in free energy along the path, from the separate reactants, their complex, or any intermediate that is reached before that rise's top. B3LYP-D4, with estimated thermal terms, judges which minima off the path are so reached. But where such a minimum seemed deep enough to raise the barrier, and its way in lay within about 30 kJ/mol of that top, ωB97M-V at 25 °C settles it for all methods. Every method's barrier is along the path that is lowest by ωB97M-V, which needn't be its own lowest. Rates are Eyring's, with no tunnelling or recrossing. The continuum is that of pure water at 25 °C at every temperature, which is a rough stand-in for a hot or concentrated bath, and its own entropy is counted in the energy. Bringing molecules together costs a gas's entropy here, so a barrier from the separate reactants probably grows too fast with temperature, by roughly 15 kJ/mol in 100 K, and these rates give no reliable activation energy."}, "known_errors": "These calculations missed their check against measurements, in every method. On 31 measured rates of molecules in water, ωB97M-V's barriers are 13 kJ/mol (17%) off on average, which is over a hundredfold in rate. It orders 49 of 53 clearly different pairs of molecules' rates rightly, but its differences are about as far off as the measured ones are large. Against 19 etch rates of Si, Ge and their compounds, each taken as one site's barrier, it's 27 kJ/mol (30%) off, and orders only 16 of 21 clear pairs rightly, so it doesn't predict selectivities. Its 22 activation energies are 30 kJ/mol (51%) too low on average. No molecule tested an oxidation, fluoride's attack on Si, or any bond of Si or Ge but Si–O, and nothing tested HfO₂, ZrO₂, a low-k film or any III–V compound but AlN. For metals, ωB97M-V's barriers are 15 kJ/mol (29%) too low on average for eight exchanges on dissolved Al and Ga. Against nine etch rates of metals' oxides they are 44 (54%) too low, and order only 8 of 14 clear pairs rightly. In our own tests, three new searches in place of the one, with an earlier and less thorough way of following them up, moved 102 barriers by 4 kJ/mol (6%) on average, 13 of them by over 10, and by at most 26. Converging and vibrating the structures again in a triple-zeta basis on every atom moved 21 smaller cases' barriers by 1.2 kJ/mol (1.4%) on average, and by at most 4. The forces leave out the grid's response. Adding it, on a finer grid, moved 34 structures' free energies by 0.3 kJ/mol on average (0.4% of a typical barrier), and by at most 3.", "separate_reactants": {"about": "The zero of every level is the cluster alone at 1 mol/L, and the etchant together with its waters at 11.1 mol/L, which is pure water's 55.3 shared among such clusters, each in the continuum. Its metal has taken up no more water there, so the other levels include any that it then binds.", "cluster": {"centre": "Mo6", "centre's_charge": 1.97, "centre's_neighbours": [{"atoms": "Mo6–O5", "group": "O(Mo), which leaves", "length_ang": 1.88, "bond_order": 0.76, "charge": -0.8, "hydrogen_bonds_accepted": 0}, {"atoms": "Mo6–O7", "group": "O", "length_ang": 1.697, "bond_order": 1.72, "charge": -0.62, "hydrogen_bonds_accepted": 0, "angle_from_the_leaving_atom": 110}, {"atoms": "Mo6–O8", "group": "O", "length_ang": 1.695, "bond_order": 1.73, "charge": -0.61, "hydrogen_bonds_accepted": 0, "angle_from_the_leaving_atom": 108}, {"atoms": "Mo6–O9", "group": "OH", "length_ang": 1.867, "bond_order": 0.87, "charge": -0.77, "hydrogen_bonds_accepted": 0, "angle_from_the_leaving_atom": 111}], "highest_filled_eV": -11.493, "lowest_empty_eV": -0.696, "imaginary_modes_counted_as_real_per_cm": ["28i"]}, "etchant_with_its_waters": {"molecules": "5 H₂O", "highest_filled_eV": -11.423, "imaginary_modes_counted_as_real_per_cm": ["6i"]}}, "mechanism": "hydrolysis, in which the metal's uptake of water isn't counted as a step of its own", "lowest_path_found": [{"point": "the reactants' complex", "molecules": "Mo₂H₆O₉ + 3 H₂O", "free_energy_at_25_C_kJ_per_mol": {"ωB97M-V": -6.9, "PBE0-D3(BJ)": -3.3, "r²SCAN-D4": -17.1, "LC-ωPBE-D3(BJ)": -4.7, "ωB97M-V in C-PCM": -21.3}, "energy_without_thermal_terms_by_ωB97M-V_kJ_per_mol": -90.1, "centre": "Mo6", "centre's_charge": 1.88, "centre's_neighbours": [{"atoms": "Mo6–O5", "group": "O(Mo), which leaves", "length_ang": 1.866, "bond_order": 0.84, "charge": -0.79, "hydrogen_bonds_accepted": 0}, {"atoms": "Mo6–O7", "group": "O", "length_ang": 1.699, "bond_order": 1.77, "charge": -0.57, "hydrogen_bonds_accepted": 0, "angle_from_the_leaving_atom": 103}, {"atoms": "Mo6–O8", "group": "OH₂", "length_ang": 2.186, "bond_order": 0.32, "charge": -0.7, "hydrogen_bonds_accepted": 0, "angle_from_the_leaving_atom": 160}, {"atoms": "Mo6–O9", "group": "O", "length_ang": 1.702, "bond_order": 1.76, "charge": -0.58, "hydrogen_bonds_accepted": 0, "angle_from_the_leaving_atom": 103}, {"atoms": "Mo6–O11", "group": "OH₂", "length_ang": 2.288, "bond_order": 0.23, "charge": -0.76, "hydrogen_bonds_accepted": 0, "angle_from_the_leaving_atom": 83}, {"atoms": "Mo6–O14", "group": "OH₂", "length_ang": 2.236, "bond_order": 0.26, "charge": -0.76, "hydrogen_bonds_accepted": 0, "angle_from_the_leaving_atom": 90}]}, {"point": "saddle 1", "what": "Between the two ends of its descents, Mo6–O5 breaks.", "unstable_mode_per_cm": "50i", "that_mode_mostly_changes": ["O5–Mo6"], "free_energy_at_25_C_kJ_per_mol": {"ωB97M-V": 22.8, "PBE0-D3(BJ)": 9.0, "r²SCAN-D4": -0.3, "LC-ωPBE-D3(BJ)": 20.0, "ωB97M-V in C-PCM": 13.1}, "energy_without_thermal_terms_by_ωB97M-V_kJ_per_mol": -47.8, "centre": "Mo6", "centre's_charge": 1.93, "centre's_neighbours": [{"atoms": "Mo6–O5", "group": "O(Mo), which leaves", "length_ang": 3.027, "bond_order": 0.04, "charge": -0.76, "hydrogen_bonds_accepted": 2}, {"atoms": "Mo6–O7", "group": "O", "length_ang": 1.703, "bond_order": 1.7, "charge": -0.64, "hydrogen_bonds_accepted": 0, "angle_from_the_leaving_atom": 167}, {"atoms": "Mo6–O8", "group": "O", "length_ang": 1.706, "bond_order": 1.65, "charge": -0.66, "hydrogen_bonds_accepted": 0, "angle_from_the_leaving_atom": 77}, {"atoms": "Mo6–O9", "group": "OH", "length_ang": 1.883, "bond_order": 0.83, "charge": -0.8, "hydrogen_bonds_accepted": 0, "angle_from_the_leaving_atom": 62}, {"atoms": "Mo6–O13", "group": "OH", "length_ang": 1.85, "bond_order": 0.91, "charge": -0.78, "hydrogen_bonds_accepted": 0, "angle_from_the_leaving_atom": 81}]}, {"point": "the products' complex", "molecules": "MoH₇O₆⁺ + MoHO₄⁻ + 2 H₂O", "free_energy_at_25_C_kJ_per_mol": {"ωB97M-V": 10.2, "PBE0-D3(BJ)": 15.6, "r²SCAN-D4": -0.6, "LC-ωPBE-D3(BJ)": 12.0, "ωB97M-V in C-PCM": 11.4}, "energy_without_thermal_terms_by_ωB97M-V_kJ_per_mol": -72.3, "centre": "Mo6", "centre's_charge": 1.92, "centre's_neighbours": [{"atoms": "Mo6–O5", "group": "OH₂(Mo), which leaves", "length_ang": 3.606, "bond_order": 0, "charge": -0.71, "hydrogen_bonds_accepted": 0}, {"atoms": "Mo6–O7", "group": "O", "length_ang": 1.753, "bond_order": 1.38, "charge": -0.77, "hydrogen_bonds_accepted": 2}, {"atoms": "Mo6–O8", "group": "O", "length_ang": 1.717, "bond_order": 1.62, "charge": -0.7, "hydrogen_bonds_accepted": 0}, {"atoms": "Mo6–O9", "group": "OH", "length_ang": 1.909, "bond_order": 0.73, "charge": -0.81, "hydrogen_bonds_accepted": 1}, {"atoms": "Mo6–O13", "group": "O", "length_ang": 1.749, "bond_order": 1.39, "charge": -0.76, "hydrogen_bonds_accepted": 2}]}], "barrier": {"at_25_C_kJ_per_mol": {"ωB97M-V": 29.7, "PBE0-D3(BJ)": 18.9, "r²SCAN-D4": 16.8, "LC-ωPBE-D3(BJ)": 24.7, "ωB97M-V in C-PCM": 34.4}, "range_over_the_methods_kJ_per_mol": 17.6, "that_range_as_percent_of_ωB97M-V's_barrier": 59, "by_ωB97M-V_it_runs": "from the reactants' complex to saddle 1", "its_parts_by_ωB97M-V_kJ_per_mol": {"energy_in_a_vacuum": -22.8, "the_continuum": 65.1, "zero_point_energy": -13.1, "thermal_enthalpy": -2.0, "minus_T_times_entropy": 2.4}, "the_same_rise_by_the_structures'_B3LYP-D4_kJ_per_mol": 23.3}, "rates": [{"celsius": 25, "barrier_by_ωB97M-V_kJ_per_mol": 29.7, "log10_of_the_rate_per_second_in_pure_water": {"ωB97M-V": 7.6, "PBE0-D3(BJ)": 9.5, "r²SCAN-D4": 9.9, "LC-ωPBE-D3(BJ)": 8.5, "ωB97M-V in C-PCM": 6.8}}, {"celsius": 80, "barrier_by_ωB97M-V_kJ_per_mol": 35.5, "log10_of_the_rate_per_second_in_pure_water": {"ωB97M-V": 7.6, "PBE0-D3(BJ)": 8.8, "r²SCAN-D4": 10.3, "LC-ωPBE-D3(BJ)": 8.0, "ωB97M-V in C-PCM": 7.6}}, {"celsius": 160, "barrier_by_ωB97M-V_kJ_per_mol": 54.1, "log10_of_the_rate_per_second_in_pure_water": {"ωB97M-V": 6.4, "PBE0-D3(BJ)": 7.5, "r²SCAN-D4": 9.2, "LC-ωPBE-D3(BJ)": 6.8, "ωB97M-V in C-PCM": 7.6}}], "net_reaction": {"about": "That bond's reaction with the neutral reagent, between separate molecules in the continuum with no explicit water, each at 1 mol/L but for water, which is pure. Against eight measured equilibria, ωB97M-V's net reactions are 28 kJ/mol (109%) too favourable for the four in which HF replaces a borate's OH, and 6 (47%) off on average for the rest.", "smiles": "O + [O]=[Mo](=[O])([OH])[O][Mo](=[O])(=[O])[OH] >> [O]=[Mo](=[O])([OH])[OH] + [O]=[Mo](=[O])([OH])[OH]", "free_energy_at_25_C_kJ_per_mol": {"ωB97M-V": 1.7, "PBE0-D3(BJ)": 5.8, "r²SCAN-D4": 2.4, "LC-ωPBE-D3(BJ)": 6.6, "CCSD(T)": 15.6, "ωB97M-V in C-PCM": -2.0}, "energy_without_thermal_terms_by_ωB97M-V_kJ_per_mol": 19.5}, "starts_in_the_search": 10877, "series": ["MO₂(OH)–OMO₂OH, in which what changes is the element M", "MoO₂(OH)–OMoO₂OH with each etchant"], "structures_ang": {"the separate cluster": ["O 0.013 0.832 -2.370", "Mo 0.244 -0.690 -1.662", "O 1.974 -1.318 -1.981", "O -0.847 -1.778 -2.377", "O -0.124 -0.597 0.179", "Mo -0.273 0.577 1.640", "O 0.750 1.913 1.423", "O 0.221 -0.248 3.037", "O -2.016 1.222 1.820", "H 2.702 -0.685 -2.125", "H -2.645 0.774 2.417"], "the reactants' complex": ["O -1.882 -1.821 -2.826", "Mo -2.273 -1.897 -1.131", "O -3.259 -0.526 -0.698", "O -3.151 -3.351 -0.818", "O -0.677 -1.887 -0.093", "Mo 0.995 -1.134 0.251", "O 1.921 -1.645 -1.078", "O 2.507 0.366 0.745", "O 1.572 -2.042 1.571", "O -0.043 0.110 -3.489", "O -0.175 0.108 1.776", "O -1.820 1.589 0.233", "O 1.921 1.231 3.189", "O 0.416 0.662 -0.948", "H -0.384 1.153 -0.635", "H -0.825 0.749 1.397", "H 0.719 -0.312 -3.916", "H -0.705 -0.611 -3.367", "H 0.390 0.599 2.414", "H 2.292 0.756 3.950", "H -2.488 0.947 -0.109", "H -2.254 2.453 0.302", "H 2.434 0.736 1.671", "H 2.016 2.174 3.396", "H 0.280 0.468 -1.925", "H 2.470 1.126 0.139"], "saddle 1": ["O -1.287 -1.179 -2.566", "Mo -0.444 -1.653 -1.128", "O -1.559 -1.599 0.205", "O 0.243 -3.403 -1.385", "O 0.846 -0.511 -0.828", "Mo 2.290 -1.165 1.751", "O 3.422 -1.510 2.976", "O 1.326 -2.549 1.496", "O 3.319 -0.763 0.226", "O -2.586 1.268 -2.125", "O -1.305 0.518 1.780", "O -1.368 2.303 -0.116", "O 1.260 0.258 2.332", "O 1.096 2.164 -0.732", "H 0.714 -3.795 -0.627", "H 2.720 -0.666 -0.548", "H -1.861 1.890 -0.921", "H -2.520 1.832 -2.911", "H -1.909 0.559 2.538", "H -0.362 2.329 -0.362", "H -1.433 1.649 0.656", "H -2.157 0.417 -2.374", "H 0.275 0.354 2.136", "H -1.509 -0.325 1.289", "H 1.667 2.404 0.015", "H 1.124 1.174 -0.778"], "the products' complex": ["O -2.490 -1.176 -1.773", "Mo -1.980 0.321 -1.146", "O -1.928 1.390 -2.462", "O -3.514 0.954 -0.234", "O 0.025 -0.363 -1.392", "Mo 1.945 0.024 1.636", "O 0.354 0.548 2.152", "O 3.146 0.692 2.665", "O 1.970 -1.885 1.624", "O 1.253 2.963 -1.095", "O 0.660 -2.779 -0.661", "O -1.661 -0.816 0.868", "O 2.190 0.600 0.003", "O -0.877 1.862 0.053", "H -3.957 0.349 0.385", "H 0.769 0.139 -0.977", "H 1.261 2.920 -2.064", "H 1.794 2.197 -0.799", "H -1.350 -1.723 0.709", "H -0.067 -3.381 -0.436", "H -0.979 -0.412 1.457", "H 2.722 -2.373 2.003", "H 1.125 -2.597 0.188", "H 0.197 -1.332 -1.146", "H -0.459 1.545 0.887", "H -0.146 2.334 -0.443"]}, "run_times": ["search by a learned potential (OrbMol-v2) plus a model of solvation (26 atoms): 642 s on 32 vCPUs (AMD EPYC).", "convergence of saddles, with the descents to their ends, by B3LYP-D4 in C-PCM water, in PySCF (26 atoms): 1,765 s on 16 vCPUs (AMD EPYC).", "relaxation of the lowest candidates by B3LYP-D4 in C-PCM water, in PySCF, 5 runs (26 atoms): 210 to 825 s each on 16 vCPUs (AMD EPYC, Intel Xeon).", "search by a learned potential (OrbMol-v2) plus a model of solvation, 5 runs (11 to 26 atoms): 103 to 664 s each on 16 vCPUs (AMD EPYC, Intel Xeon).", "vibrations by B3LYP-D4 in C-PCM water, in PySCF, 4 runs (26 atoms): 692 to 829 s each on 32 vCPUs (AMD EPYC, Intel Xeon).", "def2-TZVPD single points in PySCF, in four functionals in SMD water, and in ωB97M-V also in C-PCM and a vacuum, 5 runs (26 atoms): 1,054 to 1,602 s each on 8 vCPUs (AMD EPYC, Intel Xeon).", "relaxation of the lowest candidates by B3LYP-D4 in C-PCM water, in PySCF (11 atoms): 548 s on 8 vCPUs (Intel Xeon).", "vibrations by B3LYP-D4 in C-PCM water, in PySCF (11 atoms): 165 s on 16 vCPUs (AMD EPYC).", "relaxation of the lowest candidates by B3LYP-D4 in C-PCM water, in PySCF, 3 runs (3 to 15 atoms): 17 to 165 s each on 4 vCPUs (AMD EPYC).", "vibrations by B3LYP-D4 in C-PCM water, in PySCF, 3 runs (3 to 15 atoms): 7 to 242 s each on 4 vCPUs (AMD EPYC).", "search by a learned potential (OrbMol-v2) plus a model of solvation, 2 runs (3 to 7 atoms): 10 to 157 s each on 4 vCPUs (AMD EPYC).", "def2-TZVPD single points in PySCF, in four functionals in SMD water, and in ωB97M-V also in C-PCM and a vacuum, 4 runs (3 to 15 atoms): 18 to 608 s each on 4 vCPUs (AMD EPYC, Intel Xeon)."]}